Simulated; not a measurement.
{"formula": "RbMn3FeO8", "space_group": "Cm", "property": "band gap", "method": {"name": "HSE06, without phonons or spin–orbit coupling", "program": "dft", "known_error": "In our tests on 44 magnetic insulators of 3d metals, HSE06 missed the measured gap, mostly an edge of absorption, by 0.7 eV on average, and was usually too wide."}, "notes": ["Whether the gap is direct is judged in the zone of the magnetic cell, which is twice as large as the crystal's primitive cell and folds its bands.", "Excitations within a partly filled d shell can absorb light far below this gap.", "The remaining notes are on the crystal's structure and ground state.", "r²SCAN+U can choose the wrong magnetic order, or give one to a crystal that really has none."], "values": {"band_gap_eV": 2.67, "gap_type": "indirect, but nearly direct", "least_direct_gap_eV": 2.68, "sizes_of_the_largest_moments_within_atomic_spheres_μB": {"Fe": 3.98, "Mn": 2.63, "O": 0.23}}, "structure": {"cell": {"a": 13.908, "b": 2.924, "c": 9.908, "beta": 134.79}, "sites": [["Rb", "2a", 0, 0, 0], ["Mn", "2a", 0.1512, 0, 0.8131], ["Mn", "2a", 0.3341, 0, 0.4823], ["Mn", "2a", 0.6691, 0, 0.5172], ["Fe", "2a", 0.8487, 0, 0.185], ["O", "2a", 0.0494, 0, 0.3821], ["O", "2a", 0.299, 0, 0.6429], ["O", "2a", 0.3243, 0, 0.2902], ["O", "2a", 0.3366, 0, 0.0323], ["O", "2a", 0.6425, 0, 0.9278], ["O", "2a", 0.6631, 0, 0.7003], ["O", "2a", 0.7042, 0, 0.3624], ["O", "2a", 0.9546, 0, 0.6126]], "relaxed_in": "r²SCAN+U (U = 1.7 eV on Mn and 2.5 eV on Fe)", "starting_structure": "a guess, made by putting other elements into another crystal's structure, and relaxing or resizing it with learned potentials"}, "ground_state": {"method": "r²SCAN+U", "program": "dft", "energy_above_hull_meV_per_atom": 0, "band_gap_eV": 1.6, "magnetic_order": "antiferromagnetic"}, "run_times": {"this_property": ["HSE06 single point with band energies (26 atoms, 40 k-points, bands at 5 k-points, spin-polarised): 63 s on 16 vCPUs (AMD EPYC)."]}}